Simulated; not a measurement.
{"formula": "KSrBe2(BO3)2F", "space_group": "P6_3/m", "property": "lattice thermal conductivity", "of": {"temperature_K": 600}, "method": {"name": "the phonons' Boltzmann equation with three-phonon, four-phonon and isotope scattering, and wave-like tunnelling between branches, on forces from r²SCAN", "program": "The DFT code, phono3py 4.13 and FourPhonon 1.3, with our own scripts for the force constants", "known_error": "In our tests near 300 K, some in PBEsol, crystals that were too anharmonic for this method or had imaginary modes came out at 0.3 to 4 times the measured value."}, "notes": ["Wavevectors q are in the reciprocal axes of the conventional cell.", "The remaining notes are on the crystal's structure and ground state.", "The gap in r²SCAN is typically 20 to 30% too narrow, by our tests."], "caution": "Some of these results are doubtful; see the notes after them.", "structure": {"cell": {"a": 4.773, "c": 15.068}, "sites": [["K", "2a", 0, 0, 0.25], ["Sr", "2b", 0, 0, 0], ["Be", "4f", "1/3", "2/3", 0.1385], ["B", "4f", "1/3", "2/3", 0.6121], ["O", "12i", 0.0214, 0.411, 0.6103], ["F", "2c", "1/3", "2/3", 0.25]], "relaxed_in": "r²SCAN", "starting_structure": "a measured one from the Crystallography Open Database"}, "values": {"conductivity_W_per_m_K": null}, "ground_state": {"method": "r²SCAN", "program": "dft", "energy_above_hull_meV_per_atom": 4, "magnetic_order": "none"}, "notes_on_the_results": {"notes": ["The conductivity isn't settled, since at 600 K the calculated widths of its phonons are on average 8.5% of their frequencies, and we trust this perturbation theory only up to 8%. Without four-phonon scattering, whose calculated rates are unsure once they are so high, the mean width would be 5.4%. The fitted force constants give no imaginary phonon.", "The solution itself came to 1.71 W/(m K), as a mean over directions. That and the figures below may be far off, and count as no values. In our tests, crystals that were too anharmonic mostly came out at 0.4 to 0.9 times their measured conductivities, but CuI at 4 times. The force constants were fitted to the forces in 54 randomly displaced supercells, with Born charges found by perturbation theory with r²SCAN.", "By direction, the solution came to 2.07 W/(m K) in the plane of a and b, and 0.99 along c.", "The heat capacity is 3.07 MJ/(m³ K). In displacements as large as classical thermal motion's, the cubic forces are 20% of the harmonic ones. The strongest bonds set that figure, which says little of a loosely held atom. Over all the modes, most of which carry little heat, the phonons' widths are on average 8.5% of their frequencies, and would be 5.4% without four-phonon scattering. Four-phonon collisions make 27% of the scattering of those that carry the heat.", "Half of the heat is carried by phonons below 219 cm⁻¹, and nine tenths below 765, in a spectrum that reaches 1393 and whose widest gap runs from 1065 to 1258. Half is carried by free paths of over 0.98 nm, in modes that hold 7.3% of the heat capacity. Half is carried by phonons that are faster than 2.8 km/s, and half by those that live longer than 0.39 ps. These medians follow whichever modes still carry the heat, so more scattering can raise them. Those figures are of the mean over directions. In the worst one, half of the heat is carried by modes that hold 0.85% of the heat capacity, and the carriers' velocities have a median component that way of 1.8 km/s, and their lifetimes a median of 0.59 ps. In the best, those are 4.4%, 2.3 km/s and 0.37 ps.", "By frequency, in steps of 100 cm⁻¹ from zero, the shares of the heat are 33, 14, 10, 11, 0, 16, 5, 6 and 2%, with 3% above 900. By branch, counted from the lowest at each wavevector, the first 6 carry 7, 4, 2, 3, 3 and 2%, and the other 72 together 78%.", "These are the 8 modes with the largest shares of the heat on this mesh of 243 wavevectors, each with its number of equivalent wavevectors, its frequency, speed and lifetime, and their joint share: branch 9 at q = (1/9, 0, 1/3), ×12, 83 cm⁻¹, 6.4 km/s, 1.0 ps, 4.7%; branch 8 at q = (1/9, 0, 0), ×6, 77 cm⁻¹, 6.4 km/s, 1.4 ps, 3.8%; branch 1 at q = (1/9, 0, 0), ×6, 26 cm⁻¹, 2.9 km/s, 5.6 ps, 3.1%; branch 2 at q = (1/9, 0, 1/3), ×12, 45 cm⁻¹, 3.4 km/s, 1.3 ps, 1.7%; branch 10 at q = (1/9, 0, 1/3), ×12, 101 cm⁻¹, 4.3 km/s, 0.87 ps, 1.3%; branch 1 at q = (1/9, 1/9, 0), ×6, 44 cm⁻¹, 2.8 km/s, 2.6 ps, 1.0%; branch 5 at q = (0, 0, 1/3), ×2, 47 cm⁻¹, 6.2 km/s, 1.1 ps, 0.8%; branch 10 at q = (0, 0, 1/3), ×2, 91 cm⁻¹, 5.8 km/s, 1.9 ps, 0.8%. The modes nearest Γ also stand for the longer waves that the mesh misses, so their shares, and those of the lowest frequencies, depend on the mesh. The four-phonon rates are sampled at random, so the lifetime and share of a mode that is scattered mostly that way can be far off.", "It would be 28% higher without four-phonon scattering, 1% higher with one isotope of each element, and 1% lower by relaxation times, which treat every collision as resisting the flow. Tunnelling between modes gives 43% of it, or 0.73 W/(m K), which is left out of the shares of the heat above. Our own correction for the longest sound waves, which phono3py's mesh samples poorly, gives 4% of the conductivity. In grains of 100 nm, whose walls scatter every phonon, it is 1.68 W/(m K), or 98% as much. That includes 0.73 W/(m K) of tunnelling, which was calculated again with the walls' scattering added to the modes' widths. Of the heat in those grains, tunnelling aside, half is carried below 229 cm⁻¹ and nine tenths below 766, and the lowest three branches carry 13%. With tunnelling, the conductivity within such a grain is 2.03 W/(m K) along a, 2.03 along b and 0.98 along c. Tunnelling isn't calculated again for the mean values without four-phonon scattering and with one isotope of each element, but is held at 0.73 W/(m K).", "By the fitted force constants, the lowest optical mode at Γ is 43 cm⁻¹, moving the atoms mostly perpendicular to c, with 50% of its kinetic energy on Sr and 40% on O; and the lowest mode of the waves that double the cell, at A, is 29 cm⁻¹, moving the atoms mostly perpendicular to c, with 38% of its kinetic energy on O, 36% on Sr and 10% on K. Under 40 cm⁻¹ the fit can be off by tens of cm⁻¹, and can hide a weak instability. A mode can be low because its atoms are heavy, so these shares needn't show which atom is held most loosely.", "At 600 K its phonons are strongly damped. Heat then also shifts their frequencies, which is left out, and can change the value by a third or more.", "A separate calculation of its harmonic spectrum, by frozen waves, found no imaginary mode at its own wavevectors."]}, "run_times": {"this_property": ["Drawing of randomly displaced supercells: 2 s on 4 vCPUs (Intel Xeon).", "r²SCAN single point, 50 runs: from 7 s (78 atoms, 4 k-points) to 30 s (130 atoms, 8 k-points) on 16 vCPUs (AMD EPYC), summing to 11 min.", "r²SCAN single point, 8 runs (78 atoms, 3 k-points): 15 to 18 s each on 4 vCPUs (AMD EPYC), summing to 2.2 min.", "r²SCAN DFPT permittivity and Born charges with their ground state (26 atoms, 50 k-points, further k-points of its own for the field's response): 16 s on 16 vCPUs (AMD EPYC).", "phono3py and FourPhonon, phonon Boltzmann transport with three-phonon scattering and randomly sampled four-phonon processes, after a fit of force constants to given forces (26 atoms, 243 three-phonon q-points): 4.3 min on 16 vCPUs (AMD EPYC).", "Together these used 4.3 vCPU-hours."]}}